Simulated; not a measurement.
{"formula": "C9H21Cl2N3OPt", "space_group": "P-1", "property": "refractive index and optical absorption", "method": {"name": "r²SCAN+rVV10 by independent particles, moved to HSE06's gap, without excitons, local fields, phonons or spin–orbit coupling", "program": "dft", "known_error": "In our tests on three crystals of molecules or rare-gas atoms the refractive index was 6 to 9% too high, partly because their relaxed cells are denser than the measured ones."}, "notes": ["If p, d or f levels of Pt form a band edge, spin–orbit coupling mixes them, which can brighten a weak or forbidden transition, though not one that parity forbids, and can shrink the spread between polarisations.", "If this gap lies between the filled and the empty d levels of Pt, excitations within that shell can absorb light far below it.", "The onsets rest on HSE06's gap, which is too narrow in such crystals, and leave out excitons, which lower a real edge and so take back much of that error, or reverse it. In our two tests, that gap lay 0.3 and 0.4 eV above the measured edge of absorption.", "Coordinates of k are in the reciprocal axes of the conventional cell.", "The remaining notes are on the crystal's structure and ground state.", "In a crystal of molecules, the gap in r²SCAN+rVV10 was typically 35 to 45% narrower than by G₀W₀ in our tests.", "With spin–orbit coupling a gap in r²SCAN+rVV10 is usually too narrow, so it needn't be nearer the real one than the gap without."], "caution": "Some of these results are doubtful; see the notes after them.", "values": {"refractive_index_at_long_wavelengths": 1.69, "electronic_permittivity": 2.85, "refractive_index_at_589_nm": 1.71, "refractive_index_at_589_nm_by_polarisation": {"at 30° from c": 1.66, "at 35° from b": 1.71, "at 44° from a": 1.76}, "birefringence_at_long_wavelengths": 0.097, "birefringence_at_589_nm": 0.104, "abbe_number": 44, "onset_of_direct_absorption_at_1_per_μm_eV": 5.13, "onset_above_band_gap_eV": 0.82, "onset_of_direct_absorption_at_10_per_μm_eV": 6.28, "direct_absorption_at_589_nm_per_μm": 0, "efficiency_of_an_ideal_solar_cell_0.5_μm_thick_by_direct_absorption_percent": 0.0}, "structure": {"cell": {"a": 7.468, "b": 8.198, "c": 11.813, "alpha": 69.81, "beta": 83.62, "gamma": 85.17}, "sites": [["N", "2i", 0.0938, 0.2313, 0.3164], ["N", "2i", 0.2706, 0.8103, 0.5528], ["N", "2i", 0.3892, 0.8821, 0.9403], ["H", "2i", 0.034, 0.6118, 0.5279], ["H", "2i", 0.0443, 0.455, 0.0946], ["H", "2i", 0.0601, 0.3714, 0.8627], ["H", "2i", 0.1058, 0.4113, 0.6315], ["H", "2i", 0.1578, 0.4882, 0.2758], ["H", "2i", 0.1813, 0.2174, 0.2457], ["H", "2i", 0.1685, 0.2018, 0.3893], ["H", "2i", 0.2597, 1.0972, 0.9782], ["H", "2i", 0.1246, -0.0136, 0.9156], ["H", "2i", 0.221, 0.7209, 0.8177], ["H", "2i", 0.2346, 0.8421, 0.4661], ["H", "2i", 0.2189, 0.7131, 0.0717], ["H", "2i", 0.2928, 0.5167, 0.9167], ["H", "2i", 0.2944, 0.1187, 0.8214], ["H", "2i", 0.4464, 0.6327, 0.0581], ["H", "2i", 0.3974, 0.854, 0.5441], ["H", "2i", 0.3672, 0.571, 0.5412], ["H", "2i", 0.3907, 0.4124, 0.7478], ["H", "2i", 0.3875, 0.7923, 0.1297], ["H", "2i", 0.4894, 0.6114, 0.7192], ["H", "2i", 0.475, 0.0244, 0.2268], ["Pt", "2i", 0.0953, 0.9529, 0.6319], ["C", "2i", 0.035, 0.4187, 0.2842], ["C", "2i", 0.0484, 0.5137, 0.8365], ["C", "2i", 0.0922, 0.5511, 0.6146], ["C", "2i", 0.2345, 0.5816, 0.8305], ["C", "2i", 0.2601, 0.0298, 0.9127], ["C", "2i", 0.2791, 0.6171, 0.6058], ["C", "2i", 0.3599, 0.7467, 0.0569], ["C", "2i", 0.3603, 0.5522, 0.7273], ["C", "2i", 0.4775, 0.1346, 0.1409], ["O", "2i", 0.3659, 0.2593, 0.1236], ["Cl", "2i", 0.109, 0.8789, 0.2855], ["Cl", "2i", 0.3108, 0.1653, 0.5671]], "relaxed_in": "r²SCAN+rVV10", "starting_structure": "a measured one from the Crystallography Open Database"}, "ground_state": {"method": "r²SCAN+rVV10", "program": "dft", "energy_above_hull_meV_per_atom": 121, "magnetic_order": "none"}, "notes_on_the_results": {"notes": ["Every transition is moved up by 1.23 eV, which makes the least direct gap 4.33 eV, as in HSE06. That is also its band gap, to within 0.02 eV.", "The transition across r²SCAN+rVV10's least direct gap, at the zone-boundary point k = (0.5, 0, 0.5), is forbidden or nearly so: its Kane energy 2|p|²/m is under 0.01 eV. The first transition at that point whose mean Kane energy is 1 eV or more lies 1.99 eV higher.", "Direct absorption that is under 1 per μm, but can still matter in a thick piece, begins at the least direct gap of 4.33 eV.", "Some polarisation reaches 1 per μm at 5.10 eV, and each has done so by 5.50 eV. But they don't all reach it at once until 6.12 eV.", "Up to 11 eV, the mean ε₂, smoothed by 0.1 eV, has peaks of 0.29 at 5.6 eV, 3.2 at 6.7 eV and 2.6 at 7.8 eV.", "Spin–orbit coupling, which is left out, narrows the least direct gap by 0.15 eV, and may move the onsets by as much.", "The remaining notes are on the crystal's structure and ground state.", "Its volume ends 7% smaller than in the measured structure from which it began. The calculation leaves out thermal and zero-point expansion."]}, "run_times": {"this_property": ["HSE06 single point with band energies (74 atoms, 12 k-points, bands at 6 k-points): 23 s on 32 vCPUs (AMD EPYC).", "r²SCAN+rVV10 single point with independent-particle optics (74 atoms, 24 k-points, 290 bands, k·p interpolation between the k-points): 56 s on 16 vCPUs (Intel Xeon).", "r²SCAN+rVV10 single point with independent-particle optics (74 atoms, 24 k-points, 1 k-point for the optics, 111 empty bands): 48 s on 16 vCPUs (Intel Xeon).", "Together these used 40 vCPU-minutes."]}}